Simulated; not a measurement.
{"formula": "Hg3BeTe4", "space_group": "P-43m", "property": "electric field gradients and quadrupole couplings", "method": {"name": "r²SCAN+rVV10", "program": "dft", "known_error": "These runs use's own PAW data, which differ from the ground state's."}, "notes": ["The gradients are for atoms at rest. Vzz is the tensor's principal value of largest size. A coupling is the size of eQVzz/h, for the isotope's tabulated quadrupole moment Q (Stone, IAEA, INDC(NDS)-0833, 2021).", "Spin–orbit coupling is left out, which can move the gradients at and beside Hg and Te. In our tests it moved some heavy elements' by next to nothing, and Bi's in Bi₂Se₃ by over half.", "We haven't compared a gradient at Hg with measurement, so the known error doesn't cover it.", "The remaining notes are on the crystal's structure and ground state.", "The ground state's two gaps alone don't show whether spin–orbit coupling has inverted the bands.", "Without spin–orbit coupling, a narrow gap in r²SCAN+rVV10 of a compound of Sb, Te, Hg or Tl can be too wide as well as too narrow.", "With spin–orbit coupling a gap in r²SCAN+rVV10 is usually too narrow, unless the bands are inverted, so it needn't be nearer the real one than the gap without."], "values": {"sites": {"Hg": {"Vzz_1e21_V_per_m2": 11.5, "asymmetry": 0.0, "Vzz_axis": "along ⟨100⟩", "isotope": "201Hg", "quadrupole_coupling_size_MHz": 108, "highest_NQR_line_MHz": 54.0}, "Be": {"Vzz_1e21_V_per_m2": 0.0}, "Te": {"Vzz_1e21_V_per_m2": -2.24, "asymmetry": 0.0}}}, "structure": {"cell": {"a": 6.295}, "sites": [["Hg", "3c", 0, 0.5, 0.5], ["Be", "1a", 0, 0, 0], ["Te", "4e", 0.227, 0.227, 0.227]], "relaxed_in": "r²SCAN+rVV10", "starting_structure": "a calculated one, made by putting other elements into a structure from the Materials Project or the Crystallography Open Database and relaxing it with the learned potential PET-OMat"}, "ground_state": {"method": "r²SCAN+rVV10", "program": "dft", "energy_above_hull_meV_per_atom": 28, "magnetic_order": "none"}, "notes_on_the_results": {"notes": ["Among the atoms of Hg, Vzz lies along 3 different directions."]}, "run_times": {"this_property": ["r²SCAN+rVV10 single point with electric field gradients (8 atoms, 256 k-points): 23 s on 4 vCPUs (Intel Xeon)."]}}